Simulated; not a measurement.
{"formula": "MgZnSeS", "space_group": "P3m1", "property": "point defect", "of": {"defect": "Li on Zn's site"}, "method": {"name": "r²SCAN supercell at one k-point, searched from several starting structures in PBEsol, corrected for its size, and set against HSE06's band edges", "program": "VASP 6.6.1, with our DFT code for the band edges and the permittivity, and pydefect 0.10.1 for the correction", "known_error": "Twenty-four acceptors' levels were 0.26 eV from measured ones on average, and mostly too deep, and localised holes were up to 0.8 eV too deep; formation energies were 0.5 eV off for Schottky and Frenkel pairs, nearly all in halides, and a like calculation of neutral oxygen vacancies was 0.8 eV off."}, "notes": ["Charges from +1 to −1 were calculated, in a supercell of 48 atoms whose images lie 10.4 Å apart. There, at one mean-value k-point, away from Γ, VASP relaxed ten defect structures with PBEsol, and then, with r²SCAN, the best at each charge that the defect held. A relaxation stops, often at its first step in the second functional, once it is predicted to gain under 4 meV more in the first or 8 meV in the second, and that gain is counted. One that runs out of steps may have up to 50 meV left. The size correction (after Kumagai and Oba) uses a static permittivity of 7.8 to 8.2 by axis.", "The remaining notes are on the crystal's structure and ground state.", "The gap in r²SCAN is typically 20 to 30% too narrow, by our tests."], "caution": "Some of these results are doubtful; see the notes after them.", "structure": {"cell": {"a": 3.995, "c": 6.586}, "sites": [["Mg", "1a", 0, 0, 0], ["Zn", "1b", "1/3", "2/3", 0.4793], ["Se", "1b", "1/3", "2/3", 0.8512], ["S", "1a", 0, 0, 0.3727]], "relaxed_in": "r²SCAN", "starting_structure": "a calculated one from the Open Quantum Materials Database"}, "values": {"host_band_gap_eV": 2.86, "stable_charges": [1, 0, -1], "transition_levels": [{"charges": "+1/0", "above_valence_band_eV": null, "below_conduction_band_eV": null}, {"charges": "0/-1", "above_valence_band_eV": 0.57, "below_conduction_band_eV": 2.29}], "formation_energy_with_fermi_level_at_valence_band_top_eV": {"+1": 0.64, "0": 0.86, "-1": 1.43}, "formation_energy_with_fermi_level_in_mid_gap_eV": 0.0, "growth_for_these_energies": {"favours_the_defect": "most", "chemical_potentials_from_elements_at_0_K_eV": {"Li": -2.14, "Zn": -1.7}, "in_equilibrium_with": ["the phases into which the crystal would decompose, in its place", "elemental Se", "solid ZnSe from the Materials Project", "solid Li₂Se from the Materials Project"]}, "unpaired_electrons": {"+1": 0, "0": 1, "-1": 0}}, "ground_state": {"method": "r²SCAN", "program": "our DFT code", "energy_above_hull_meV_per_atom": 86, "magnetic_order": "none"}, "notes_on_the_results": {"notes": ["Aligned by the mean electrostatic potential, HSE06's valence-band top lies 0.37 eV below r²SCAN's, and its conduction-band bottom 0.18 eV above r²SCAN's, whose gap is 2.31 eV with the supercell's settings. Unless it is said below, a deep level stays put while those edges move, so its depth changes by that edge's shift.", "The level (+1/0) isn't settled, since if the localised hole comes out too deep, it comes out too near the valence band. The crossing (+1/−1) doesn't depend on that, and lies 0.39 eV above the valence-band top. At the level (0/−1) the hole is localised on a single Se (one with 1 Li and 3 Mg neighbours), though it is at the point of spreading. Its energy is taken from the orbital that it empties, in the distorted cell with that orbital filled, since r²SCAN would spread it out, and moves with the valence-band top from r²SCAN to HSE06. In our tests holes that spread this far over their neighbours came out 0.2 to 0.3 eV too deep in a cell of the usual size.", "At a charge of −1, it has 3 S at 2.50 to 2.56 Å and 1 Se at 2.52 Å, where Zn had 3 S at 2.41 Å and 1 Se at 2.45 Å. At a charge of +1, it has 3 S at 2.34 to 2.49 Å and 1 Se at 2.41 Å, where Zn had 3 S at 2.41 Å and 1 Se at 2.45 Å, and lies 0.4 Å off the site, and 2 S atoms have moved 1.0 to 1.1 Å off their sites, and two S have formed a bond of 2.12 Å. At a charge of 0 the defect has the localised hole. 45% of its orbital is on one Se, with 32% in all on four more Se nearby. The first Se's 3 bonds to Mg, of 2.47 Å, lengthen by between 0.08 and 0.15 Å, and its bond to Li, of 2.52 Å, lengthens by 0.07 Å.", "These energies put the crystal 86 meV per atom above its competing phases of other formulas, so it is taken as level with them, which narrows the chemical potentials' range or fixes them.", "The following capture's numbers are only for information, and aren't settled, since the carrier is loosely trapped, and in GaN such a one's emission came out 0.8 eV too low. At a charge of 0 the defect can capture an electron from the conduction-band bottom, which frees 2.29 eV. The atoms then move, by 2.4 amu^½ Å in mass-weighted distance, and give 0.39 eV to phonons, so the emission peaks at 1.90 eV. Of that relaxation, 0.14 eV is the correction for the cell's size, mostly for the ions' polarisation beyond it. The motion and its forces are only those within the cell. By the forces that set off that motion, the phonons' mean energy is 34 meV, and so the Huang–Rhys factor is 11. That makes the band 0.27 eV wide at half its height in the cold, and 0.36 eV at 300 K. The two states' parabolas cross 2.3 eV up, which is the classical barrier to capture without light. Any error in HSE06's gap passes into these energies.", "These numbers aren't settled, and are only for information. Counted from the valence-band top, the runs put the level (+1/0) at 0.21 eV.", "With the Fermi level less than 1.43 eV below the conduction-band bottom its energy is below zero, so it would form until it had pushed the Fermi level back. No growth is in equilibrium with so unstable a crystal. Its own atoms' chemical potentials are on average 0.09 eV higher than those that are used, and one element's may be many times that, which would shift the formation energies, but not the levels.", "The charge 0 is stable by only 0.18 eV, which is within this method's error, so it may not be stable at all. This Li has no valence electron left to give once the defect's charge is −1, so at +1 the further holes are on the host's atoms. Only the nearest neighbours are listed, so longer bonds may be left out. HSE06 often makes so wide a gap too narrow, by a few tenths of an eV or, in the widest, by over 2 eV, so levels may lie further from one edge or both than is given, and one just inside the true gap may be missed. The edges' error also passes into the formation energies of charged states, and of those with a shallow or localised carrier."]}, "run_times": {"this_property": ["Our DFT code, r²SCAN single point (4 atoms, 144 k-points): 6 s on 4 vCPUs (AMD EPYC).", "Our DFT code, HSE06 single point (4 atoms, 144 k-points): 11 s on 16 vCPUs (AMD EPYC).", "Our DFT code, r²SCAN single point with band energies (4 atoms, 243 k-points, bands at 4 k-points): 6 s on 4 vCPUs (AMD EPYC).", "Our DFT code, r²SCAN DFPT Γ-point phonons, permittivity and Born charges with their ground state (4 atoms, 196 k-points, further k-points of its own for the field's response): 20 s on 4 vCPUs (AMD EPYC).", "pydefect, finite-size charge corrections, 13 runs: 2 to 3 s each on 4 vCPUs (AMD EPYC), summing to 36 s.", "Its runs, timed or not, include those on the perfect crystal, and any on an element, but not those behind its hull of competing phases."]}}